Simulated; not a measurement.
{"formula": "YFeW2O8", "space_group": "P-1", "property": "infrared spectrum", "method": {"name": "r²SCAN+U (U = 2.5 eV on Fe and 3 eV on W), from the harmonic vibrations at Γ and the Born charges, with those charges from Berry phases, and with the electronic permittivity in HSE06", "program": "dft", "known_error": "In our tests of r²SCAN on 200 measured infrared and Raman lines of 41 crystals, half of the frequencies were within 1.6% and nine in ten within 7%, soft ones worst, but no intensity was compared with a measurement; none of those tests was on a magnet."}, "notes": ["In our tests HSE06's electronic permittivity was 5% below the measured one in MnO, and 7 to 25% below PBEsol+U's in four oxides.", "By symmetry, the optical modes are 36Ag, seen in Raman spectra alone; and 33Au, seen in infrared spectra alone.", "Only a few kinds of bond are examined in naming a mode's motion, so it may also stretch others.", "The lines are at their harmonic, transverse frequencies. Stability away from Γ wasn't calculated. Intensities are areas, averaged over directions and for a mole of the formula as it's written. A relative one has the largest as 100, and is null where symmetry forbids the line. Only the main shares of the kinetic energy are given.", "The values leave out spin–orbit coupling.", "The remaining notes are on the crystal's structure and ground state.", "The gap in r²SCAN+U may be too narrow, but a U on Mo or W can also open a gap in a crystal that is really a metal.", "The magnetic orders were compared without spin–orbit coupling, which is strong on W, and can change which is lowest.", "r²SCAN+U can choose the wrong magnetic order, or give one to a crystal that really has none."], "caution": "Some of these results are doubtful; see the notes after them.", "structure": {"cell": {"a": 5.047, "b": 5.713, "c": 10.049, "alpha": 90.96, "beta": 84.73, "gamma": 88.66}, "sites": [["Y", "2i", 0.229, 0.2067, 0.2613], ["Fe", "2i", 0.2507, 0.2018, 0.7348], ["W", "2i", 0.2456, 0.6812, 0.4898], ["W", "2i", 0.2497, 0.6807, 0.0063], ["O", "2i", 0.0237, 0.4429, 0.6217], ["O", "2i", 0.0447, 0.3905, 0.0951], ["O", "2i", 0.0811, 0.8706, 0.1331], ["O", "2i", 0.1275, 0.9134, 0.6157], ["O", "2i", 0.3998, 0.8778, 0.8884], ["O", "2i", 0.3913, 0.8725, 0.3526], ["O", "2i", 0.4548, 0.3865, 0.4036], ["O", "2i", 0.4667, 0.4089, 0.891]], "relaxed_in": "r²SCAN+U (U = 2.5 eV on Fe and 3 eV on W)", "starting_structure": "a calculated one from the Materials Project"}, "values": {"infrared_active_lines": 33, "strongest_line_cm-1": 687, "its_intensity_km_per_mol": 1654, "total_intensity_km_per_mol": 12499, "highest_polar_longitudinal_frequency_cm-1": 907, "lines": [{"frequency_cm-1": 45, "symmetry": "Au", "relative_intensity": 2, "raman_active": false, "kinetic_energy": "W 60%, O 27%"}, {"frequency_cm-1": 69, "symmetry": "Au", "relative_intensity": 0, "raman_active": false, "kinetic_energy": "W 69%, O 17%"}, {"frequency_cm-1": 83, "symmetry": "Ag", "relative_intensity": null, "raman_active": true, "kinetic_energy": "W 66%, Y 15%"}, {"frequency_cm-1": 98, "symmetry": "Ag", "relative_intensity": null, "raman_active": true, "kinetic_energy": "Fe 57%, Y 24%"}, {"frequency_cm-1": 107, "symmetry": "Ag", "relative_intensity": null, "raman_active": true, "kinetic_energy": "Y 33%, O 30%, W 26%"}, {"frequency_cm-1": 113, "symmetry": "Au", "relative_intensity": 18, "raman_active": false, "kinetic_energy": "Fe 56%, W 27%"}, {"frequency_cm-1": 116, "symmetry": "Ag", "relative_intensity": null, "raman_active": true, "kinetic_energy": "W 44%, Y 27%, Fe 15%"}, {"frequency_cm-1": 125, "symmetry": "Ag", "relative_intensity": null, "raman_active": true, "kinetic_energy": "W 44%, Fe 40%"}, {"frequency_cm-1": 131, "symmetry": "Au", "relative_intensity": 4, "raman_active": false, "kinetic_energy": "W 48%, Fe 36%"}, {"frequency_cm-1": 133, "symmetry": "Au", "relative_intensity": 1, "raman_active": false, "kinetic_energy": "Y 32%, W 27%, Fe 22%"}, {"frequency_cm-1": 142, "symmetry": "Ag", "relative_intensity": null, "raman_active": true, "kinetic_energy": "W 37%, O 35%, Fe 16%"}, {"frequency_cm-1": 146, "symmetry": "Au", "relative_intensity": 21, "raman_active": false, "kinetic_energy": "O 47%, Fe 25%, W 20%"}, {"frequency_cm-1": 146, "symmetry": "Ag", "relative_intensity": null, "raman_active": true, "kinetic_energy": "W 44%, Fe 26%, Y 19%"}, {"frequency_cm-1": 166, "symmetry": "Au", "relative_intensity": 8, "raman_active": false, "kinetic_energy": "Y 43%, O 28%, Fe 18%"}, {"frequency_cm-1": 173, "symmetry": "Ag", "relative_intensity": null, "raman_active": true, "kinetic_energy": "O 67%, W 22%"}, {"frequency_cm-1": 185, "symmetry": "Ag", "relative_intensity": null, "raman_active": true, "kinetic_energy": "W 43%, Fe 21%, O 19%"}, {"frequency_cm-1": 188, "symmetry": "Au", "relative_intensity": 4, "raman_active": false, "kinetic_energy": "Y 48%, O 18%, Fe 17%"}, {"frequency_cm-1": 201, "symmetry": "Au", "relative_intensity": 4, "raman_active": false, "kinetic_energy": "Fe 37%, Y 29%, O 27%"}, {"frequency_cm-1": 204, "symmetry": "Ag", "relative_intensity": null, "raman_active": true, "kinetic_energy": "W 57%, O 23%"}, {"frequency_cm-1": 206, "symmetry": "Ag", "relative_intensity": null, "raman_active": true, "kinetic_energy": "O 48%, W 22%, Fe 18%"}, {"frequency_cm-1": 214, "symmetry": "Au", "relative_intensity": 22, "raman_active": false, "kinetic_energy": "O 63%, Y 24%"}, {"frequency_cm-1": 220, "symmetry": "Ag", "relative_intensity": null, "raman_active": true, "kinetic_energy": "W 43%, Y 28%, Fe 16%"}, {"frequency_cm-1": 230, "symmetry": "Ag", "relative_intensity": null, "raman_active": true, "kinetic_energy": "O 77%, W 20%"}, {"frequency_cm-1": 238, "symmetry": "Ag", "relative_intensity": null, "raman_active": true, "kinetic_energy": "Y 37%, O 36%, W 19%"}, {"frequency_cm-1": 238, "symmetry": "Au", "relative_intensity": 5, "raman_active": false, "kinetic_energy": "O 75%"}, {"frequency_cm-1": 253, "symmetry": "Ag", "relative_intensity": null, "raman_active": true, "kinetic_energy": "O 55%, Y 20%, W 20%"}, {"frequency_cm-1": 257, "symmetry": "Au", "relative_intensity": 45, "raman_active": false, "kinetic_energy": "O 84%"}, {"frequency_cm-1": 270, "symmetry": "Au", "relative_intensity": 18, "raman_active": false, "kinetic_energy": "O 75%"}, {"frequency_cm-1": 270, "symmetry": "Ag", "relative_intensity": null, "raman_active": true, "kinetic_energy": "O 72%"}, {"frequency_cm-1": 276, "symmetry": "Au", "relative_intensity": 6, "raman_active": false, "kinetic_energy": "O 73%"}, {"frequency_cm-1": 287, "symmetry": "Ag", "relative_intensity": null, "raman_active": true, "kinetic_energy": "O 89%"}, {"frequency_cm-1": 292, "symmetry": "Au", "relative_intensity": 29, "raman_active": false, "kinetic_energy": "O 87%"}, {"frequency_cm-1": 297, "symmetry": "Au", "relative_intensity": 5, "raman_active": false, "kinetic_energy": "O 92%"}, {"frequency_cm-1": 299, "symmetry": "Ag", "relative_intensity": null, "raman_active": true, "kinetic_energy": "O 85%"}, {"frequency_cm-1": 304, "symmetry": "Ag", "relative_intensity": null, "raman_active": true, "kinetic_energy": "O 69%"}, {"frequency_cm-1": 333, "symmetry": "Ag", "relative_intensity": null, "raman_active": true, "kinetic_energy": "O 98%"}, {"frequency_cm-1": 336, "symmetry": "Au", "relative_intensity": 18, "raman_active": false, "kinetic_energy": "O 88%"}, {"frequency_cm-1": 346, "symmetry": "Au", "relative_intensity": 14, "raman_active": false, "kinetic_energy": "O 82%"}, {"frequency_cm-1": 361, "symmetry": "Ag", "relative_intensity": null, "raman_active": true, "kinetic_energy": "O 92%"}, {"frequency_cm-1": 367, "symmetry": "Au", "relative_intensity": 53, "raman_active": false, "kinetic_energy": "O 89%"}, {"frequency_cm-1": 408, "symmetry": "Ag", "relative_intensity": null, "raman_active": true, "kinetic_energy": "O 96%"}, {"frequency_cm-1": 415, "symmetry": "Au", "relative_intensity": 13, "raman_active": false, "kinetic_energy": "O 97%"}, {"frequency_cm-1": 415, "symmetry": "Ag", "relative_intensity": null, "raman_active": true, "kinetic_energy": "O 90%"}, {"frequency_cm-1": 423, "symmetry": "Au", "relative_intensity": 20, "raman_active": false, "kinetic_energy": "O 90%"}, {"frequency_cm-1": 440, "symmetry": "Au", "relative_intensity": 5, "raman_active": false, "kinetic_energy": "O 97%"}, {"frequency_cm-1": 449, "symmetry": "Au", "relative_intensity": 20, "raman_active": false, "kinetic_energy": "O 94%"}, {"frequency_cm-1": 473, "symmetry": "Au", "relative_intensity": 23, "raman_active": false, "kinetic_energy": "O 94%", "motion": "stretches W–O"}, {"frequency_cm-1": 475, "symmetry": "Ag", "relative_intensity": null, "raman_active": true, "kinetic_energy": "O 98%"}, {"frequency_cm-1": 484, "symmetry": "Ag", "relative_intensity": null, "raman_active": true, "kinetic_energy": "O 93%"}, {"frequency_cm-1": 509, "symmetry": "Ag", "relative_intensity": null, "raman_active": true, "kinetic_energy": "O 98%"}, {"frequency_cm-1": 509, "symmetry": "Au", "relative_intensity": 26, "raman_active": false, "kinetic_energy": "O 93%"}, {"frequency_cm-1": 517, "symmetry": "Ag", "relative_intensity": null, "raman_active": true, "kinetic_energy": "O 98%"}, {"frequency_cm-1": 528, "symmetry": "Au", "relative_intensity": 85, "raman_active": false, "kinetic_energy": "O 94%", "motion": "stretches W–O"}, {"frequency_cm-1": 541, "symmetry": "Ag", "relative_intensity": null, "raman_active": true, "kinetic_energy": "O 99%"}, {"frequency_cm-1": 569, "symmetry": "Ag", "relative_intensity": null, "raman_active": true, "kinetic_energy": "O 97%", "motion": "stretches W–O"}, {"frequency_cm-1": 579, "symmetry": "Au", "relative_intensity": 54, "raman_active": false, "kinetic_energy": "O 92%", "motion": "stretches W–O"}, {"frequency_cm-1": 590, "symmetry": "Ag", "relative_intensity": null, "raman_active": true, "kinetic_energy": "O 94%", "motion": "stretches W–O"}, {"frequency_cm-1": 595, "symmetry": "Au", "relative_intensity": 45, "raman_active": false, "kinetic_energy": "O 96%", "motion": "stretches W–O"}, {"frequency_cm-1": 655, "symmetry": "Ag", "relative_intensity": null, "raman_active": true, "kinetic_energy": "O 97%", "motion": "stretches W–O"}, {"frequency_cm-1": 657, "symmetry": "Au", "relative_intensity": 47, "raman_active": false, "kinetic_energy": "O 95%", "motion": "stretches W–O"}, {"frequency_cm-1": 687, "symmetry": "Au", "relative_intensity": 100, "raman_active": false, "kinetic_energy": "O 91%", "motion": "stretches W–O"}, {"frequency_cm-1": 693, "symmetry": "Ag", "relative_intensity": null, "raman_active": true, "kinetic_energy": "O 96%", "motion": "stretches W–O"}, {"frequency_cm-1": 711, "symmetry": "Ag", "relative_intensity": null, "raman_active": true, "kinetic_energy": "O 97%", "motion": "stretches W–O"}, {"frequency_cm-1": 772, "symmetry": "Ag", "relative_intensity": null, "raman_active": true, "kinetic_energy": "O 91%", "motion": "stretches W–O"}, {"frequency_cm-1": 778, "symmetry": "Au", "relative_intensity": 10, "raman_active": false, "kinetic_energy": "O 99%", "motion": "stretches W–O"}, {"frequency_cm-1": 792, "symmetry": "Ag", "relative_intensity": null, "raman_active": true, "kinetic_energy": "O 97%", "motion": "stretches W–O"}, {"frequency_cm-1": 861, "symmetry": "Au", "relative_intensity": 14, "raman_active": false, "kinetic_energy": "O 95%", "motion": "stretches W–O"}, {"frequency_cm-1": 877, "symmetry": "Au", "relative_intensity": 18, "raman_active": false, "kinetic_energy": "O 94%", "motion": "stretches W–O"}, {"frequency_cm-1": 888, "symmetry": "Ag", "relative_intensity": null, "raman_active": true, "kinetic_energy": "O 96%", "motion": "stretches W–O"}]}, "ground_state": {"method": "r²SCAN+U", "program": "dft", "energy_above_hull_meV_per_atom": 32, "magnetic_order": "antiferromagnetic"}, "notes_on_the_results": {"notes": ["The second strongest line, at 528 cm⁻¹, is 85% as strong as the strongest, so a small error could make them change places.", "The Born charges, as means over directions and each element's atoms, are 4.38 for Y, 2.75 for Fe, 5.84 for W and −2.35 for O. A line's dipole needn't follow from the mean Born charges, since their principal values run from 2.20 to 3.35 for Fe, from 4.87 to 7.38 for W and from −4.42 to −0.86 for O.", "The remaining notes are on the crystal's structure and ground state.", "A U works against bonds between atoms of Mo or W, and favours moments in their place. In this crystal, atoms of Mo or W have moments, and their polyhedra share edges or faces. Not all such neighbours really bond. But if these do, their moments, their couplings and the gap may be false, and a form with shorter bonds may be more stable. An oxide may also seem much more stable than it is: of 36 with such moments, the U lowered the energy above the hull in 28, and by over 100 meV per atom in 11."]}, "run_times": {"this_property": ["r²SCAN+U finite-difference Γ-point phonons with their ground state (48 atoms, 48 k-points, spin-polarised): 2.0 h on 16 vCPUs (AMD EPYC).", "r²SCAN+U single point with Berry-phase polarisation, 24 runs (48 atoms, 112 k-points, spin-polarised): 6 to 13 s each on one H100 GPU, summing to 4.5 min.", "r²SCAN+U single point with Berry-phase polarisation, 49 runs (48 atoms, 112 k-points, spin-polarised): 2.3 to 12 min each on 16 vCPUs, summing to 3.4 h.", "HSE06 single point (48 atoms, 16 k-points, spin-polarised): 86 min on 16 vCPUs (AMD EPYC).", "HSE06 DFPT permittivity and Born charges with their ground state (48 atoms, 16 k-points, further k-points of its own for the field's response, spin-polarised): 41 min on 32 vCPUs (AMD EPYC).", "Together these used 131 vCPU-hours and 4.5 min of an H100."]}}